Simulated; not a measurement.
{"step": "AlHI* → AlH* + I*", "face": "Mo(110)", "about": "Part of a network of reactions for the thermal atomic layer deposition of Mo on itself. The slab was cut from the crystal at rev-vdW-DF2's lattice (a = 3.149 Å), and is 6.7 Å thick, with its lowest 50% of atoms held. In rev-vdW-DF2's tests of this slab with Cl, CO and an adatom, a finer k-mesh than the energies' moved an energy of adsorption by up to 0.03 eV (1.5%), a wider cell (where the site was the same) by 0.02 eV (0.8%), and more held layers by 0.02 eV (0.9%), where the percentages are of those energies' mean size. ", "method": "Plane-wave PAW DFT in our DFT code. rev-vdW-DF2 made the structures and vibrations, from starts that learned potentials proposed, and r²SCAN+rVV10, optB88-vdW and RPBE are single points on those structures. optB88-vdW is close kin to rev-vdW-DF2, so their agreement shows little, and RPBE has no dispersion, so it binds large fragments too weakly. A star marks what is adsorbed. Each fragment is alone in its cell on a clean face, where a film that grows is crowded and rough. Energies are electronic, with no zero-point energy unless they say so. The slab is Mo64, with its lowest 32 atoms held, in a cell of 1.12 nm² by 25 Å, with a dipole correction. Its k-mesh is 2×2 shifted for structures and 3×3 for energies, which are extrapolated from a Gaussian smearing of 0.2 eV. Each energy had a search for lower electronic states. rev-vdW-DF2's also tested for a magnet, and the other methods have spin only where it found one. Wavenumbers are with the slab held still, so by the reduced mass the stretch of a bond to one of its atoms is too low, by up to about half where that atom is much the lighter. Reactants and products are each at their lowest found, and apart, from runs that aren't among those timed here. Atoms count as bonded within 1.22 times the sum of their covalent radii plus 0.1 Å, and hollows of different stacking aren't told apart.", "search": "The learned potential PET-MAD began 18 scans and 40 guesses with the bonds half made, and refined the lowest, which it also tried at 24 other places. Another learned potential climbed from 32 copies of the lowest tops. A second search began from a low pose of AlHI* that DFT had relaxed. DFT tried 4 of the lowest paths, and a lower one may exist. Moves between sites and conformers are taken to be faster than the step. One calculator jumped between all these structures, which is the likely cause of any warning on its trajectory's energy.", "known_errors": ["Against 15 barriers of small molecules on Ru, Rh, Ir and NiAl, derived from measurements (three are those of functionals that match molecular beams, one of them RPBE), the mean absolute error was 0.41 eV (46% of the mean size) in rev-vdW-DF2, 0.50 (55%) in r²SCAN+rVV10, 0.35 (39%) in optB88-vdW and 0.16 (18%) in RPBE. On average rev-vdW-DF2 put the 7 from the gas 0.56 eV (77%) too low, the 5 splittings on the surface 0.29 eV (31%) too low and the 3 recombinations 0.28 eV (22%) too high. In rev-vdW-DF2, 29 differences between them of over 0.2 eV (0.87 on average) were 58% off, and 86% had the right sign. So rev-vdW-DF2 missed our pass mark (0.2 eV and 25%, with differences under 50% off and 85% right in sign). RPBE met it. Trends between faces are barely tested. No measured case had a halogen, a precursor or a large ligand, or was on Mo or a silicide.", "In all 26 whole reactions that were checked against tabulated enthalpies (of metal halides, carbonyls and RuO₄), all four methods put the way from the gaseous precursor to the film too far uphill, by a mean 1.6 to 1.9 eV a molecule (47% to 57% of the mean size). Their spread doesn't show this error, and how it's shared among the steps is unknown.", "A random 162 steps were searched again on PET-MAD alone, about three times as hard and from another seed. In rev-vdW-DF2 its top was over 0.1 eV lower (about 14% of a typical barrier) in 24, and that much higher in 11. Only 10 of the lower ones were converged saddles that lead to the products, and those were at most 0.5 eV lower.", "As a test of the program alone, VASP made r²SCAN+rVV10 single points on the same structures for 1099 steps of smaller fragments without spin. Its barriers differed from our DFT code's by a mean 0.004 eV (0.6% of their mean size), and by at most 0.03."], "outcome": "The top is a saddle that was converged on DFT's forces, with a negative curvature along its mode. DFT relaxations from its two sides gave the structures before and after it. Those could stop at 0.05 eV/Å, so either may be a shelf and no true minimum.", "top_above_the_reactants_eV": {"rev-vdW-DF2": 0.02, "r²SCAN+rVV10": 0.04, "optB88-vdW": 0.0, "RPBE": 0.03, "range": "0.04 eV, of values near zero (0.04 eV without RPBE)"}, "rates": {"about": "By transition-state theory, at kT/h over the highest in free energy of the top and the two sides, with no tunnelling, diffusion or count of equivalent paths. Where two fragments meet, a constant is per site, and is to be multiplied by both coverages. The adsorbate's atoms vibrate harmonically on a rigid slab, with imaginary modes and those under 50 cm⁻¹ raised to that, which understates the entropy of what is loosely bound.", "°C": [200, 300, 400], "forward": {"rev-vdW-DF2_zero_point_change_to_the_top_eV": 0.0, "rev-vdW-DF2_prefactor_over_the_top_at_300_°C_per_s": "1.8e+12", "log10_rate_constant_per_s": {"rev-vdW-DF2": [12.1, 12.1, 12.1], "r²SCAN+rVV10": [11.9, 11.9, 12.0], "optB88-vdW": [12.2, 12.2, 12.2], "RPBE": [11.9, 12.0, 12.0], "range": [0.3, 0.3, 0.2], "range_without_RPBE": [0.3, 0.3, 0.2]}}, "backward": {"rev-vdW-DF2_zero_point_change_to_the_top_eV": 0.0, "rev-vdW-DF2_prefactor_over_the_top_at_300_°C_per_s": "1.5e+12", "log10_rate_constant_per_s": {"rev-vdW-DF2": [8.4, 9.1, 9.5], "r²SCAN+rVV10": [7.7, 8.5, 9.0], "optB88-vdW": [8.4, 9.1, 9.6], "RPBE": [8.1, 8.8, 9.3], "range": [0.7, 0.6, 0.6], "range_without_RPBE": [0.7, 0.6, 0.6]}}}, "in_rev-vdW-DF2": {"apart": {"AlHI*": "Al to 3 Mo; H to 1 Mo; I to 3 Mo", "AlH*": "Al to 4 Mo; H to 1 Mo", "I*": "I to 3 Mo"}, "along_the_path": {"before": {"eV_against_the_top_on_the_structures_mesh": -0.02, "parting_Al1–I3_Å": 3.08, "bonded": "Al to 3 Mo; H to 1 Mo; I to 3 Mo"}, "top": {"eV_against_the_top_on_the_structures_mesh": 0.0, "parting_Al1–I3_Å": 3.5, "bonded": "Al to 3 Mo; H to 1 Mo; I to 3 Mo"}, "after": {"eV_against_the_top_on_the_structures_mesh": -0.24, "parting_Al1–I3_Å": 4.71, "bonded": "Al to 4 Mo; H to 1 Mo; I to 3 Mo"}}, "at_the_top": {"bonds_to_the_slab_Å": {"Al1–Mo(s)": [2.56, 2.61, 3.16], "H2–Mo(s)": [1.87], "I3–Mo(s)": [2.86, 2.86, 2.87]}, "own_bonds_Å": {"Al1–H2": 1.8}, "bader_charge_e": -0.25, "bader_charges_e": {"Al1": 0.77, "H2": -0.61, "I3": -0.42}, "work_function_eV": {"clean": 4.84, "with_it": 4.43}, "d_band_centre_of_the_bonded_atoms_when_clean_eV": -0.21, "largest_move_of_a_slab_atom_Å": 0.11, "wavenumbers_cm-1": "53i 57 67 118 164 252 384 952 1302", "structure_Å": "Al1 0.00 0.00 2.15; H2 -0.65 1.66 1.85; I3 -3.49 -0.19 2.33; Mo(s) -2.04 -1.22 0.08; Mo(s) 0.65 -1.25 0.01; Mo(s) -0.29 1.48 0.02; Mo(s) -4.86 -1.18 0.02; Mo(s) -3.07 1.44 0.01"}}, "run_times": ["a search for a fragment's poses with the learned potential PET-MAD (67 atoms): 109 s on 16 vCPUs (AMD EPYC).", "a search for a step's saddles with the learned potential PET-MAD, 2 runs (67 atoms): 480 to 496 s each on 16 vCPUs (AMD EPYC).", "rev-vdW-DF2 search for a saddle and its ends in our DFT code, with the learned potential PET-MAD choosing the steps, 4 runs (67 atoms): 242 to 1,241 s each on 16 vCPUs (AMD EPYC, Intel Xeon).", "rev-vdW-DF2 relaxation of a slab in our DFT code (64 atoms): 29 s on 16 vCPUs (AMD EPYC).", "rev-vdW-DF2 single point on a slab in our DFT code, with a search for lower electronic states, 3 runs (64 to 67 atoms): 20 to 638 s each on 16 vCPUs (AMD EPYC, Intel Xeon).", "r²SCAN+rVV10 single point on a slab in our DFT code, with a search for lower electronic states, 2 runs (64 to 67 atoms): 166 to 666 s each on 16 vCPUs (AMD EPYC, Intel Xeon).", "optB88-vdW single point on a slab in our DFT code, with a search for lower electronic states, 2 runs (64 to 67 atoms): 41 to 53 s each on 16 vCPUs (AMD EPYC).", "RPBE single point on a slab in our DFT code, with a search for lower electronic states, 2 runs (64 to 67 atoms): 45 to 163 s each on 16 vCPUs (AMD EPYC, Intel Xeon).", "searches for saddles and their ends with a learned potential, and not DFT (67 atoms): 16 s on one shared H100.", "rev-vdW-DF2 force constants of an adsorbate by finite differences in our DFT code (67 atoms): 337 s on 16 vCPUs (Intel Xeon)."]}